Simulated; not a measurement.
{"formula": "HfFe3P2", "space_group": "C2/m", "property": "Bader charges", "method": {"name": "r²SCAN, with Bader's analysis of the density", "program": "our DFT code", "known_error": "In our tests on over 100 crystals, our DFT code's and VASP's mean charges of an element differed by 0.01 e in the median, and by about 0.3 e at most, in perchlorates, where our DFT code's match a calculation with all the electrons."}, "notes": ["Sites are numbered by element in the order of the structure's list, and are given only where an element's atoms differ by 0.05 e or more.", "A Bader charge is not an oxidation state: in a salt it's usually smaller, and in an alloy it also counts how the atoms share the space.", "Our own script averages the atoms' charges, and gives any maximum of the density on a bond between two like atoms of a non-metal or metalloid to those atoms.", "Electrons between the atoms, as in an electride, count as an atom's unless the density has a maximum there.", "The values leave out spin–orbit coupling.", "The remaining notes are on the crystal's structure and ground state.", "r²SCAN puts the magnetic metals Cr, Fe and Co too low in energy beside many of their compounds, so one that has been made can seem unstable, most of all where that element is among its competing phases.", "In square sheets of Fe in tetrahedra, r²SCAN gives moments that are too large, and often a gap. Real crystals with such sheets are mostly metals, with smaller moments or, as in FeSe and LiFeAs, no magnetic order.", "r²SCAN can give a metal moments that are too large, or that the real one lacks, and can choose the wrong order."], "caution": "The crystal's structure or ground state is in some doubt; see the notes after the results.", "structure": {"cell": {"a": 14.591, "b": 3.657, "c": 8.773, "beta": 105.73}, "sites": [["Hf", "2a", 0, 0, 0], ["Hf", "4i", 0.1597, 0, 0.7043], ["Fe", "2d", 0, 0.5, 0.5], ["Fe", "4i", 0.0393, 0, 0.3529], ["Fe", "4i", 0.2119, 0, 0.3918], ["Fe", "4i", 0.3201, 0, 0.0257], ["Fe", "4i", 0.3815, 0, 0.796], ["P", "4i", 0.1991, 0, 0.1354], ["P", "4i", 0.3534, 0, 0.5358], ["P", "4i", 0.458, 0, 0.2066]], "relaxed_in": "r²SCAN", "starting_structure": "a calculated one from the Alexandria database"}, "values": {"mean_charges_e": {"Hf": 1.76, "Fe": 0.14, "P": -1.1}, "charges_of_unlike_sites_e": {"Hf1": 1.71, "Hf2": 1.79, "Fe1": 0.17, "Fe2": 0.21, "Fe3": 0.04, "Fe4": 0.14, "Fe5": 0.17, "P1": -1.07, "P2": -0.95, "P3": -1.27}, "mean_basin_volumes_Å3": {"Hf": 12.9, "Fe": 10.6, "P": 15.3}}, "ground_state": {"method": "r²SCAN", "program": "our DFT code", "energy_above_hull_meV_per_atom": 37, "magnetic_order": "ferrimagnetic", "kind_of_order_is_decided_in_this_method": false}, "notes_on_the_results": {"notes": ["The remaining notes are on the crystal's structure and ground state.", "The magnetic order is undecided, since the lowest states are too close to rank with confidence."]}, "run_times": {"this_property": ["Our DFT code, r²SCAN single point with Bader charges (18 atoms, 432 k-points, spin-polarised): 4.2 min on 16 vCPUs (Intel Xeon)."]}}